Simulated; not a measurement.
{"what": "The passage of one Mo atom through monolayer h-BN with a Stone–Wales defect.", "series": ["Metals through monolayer h-BN with a Stone–Wales defect (the metal changes)", "Mo through openings in monolayer h-BN (the opening changes)", "Mo through sheets with a Stone–Wales defect (the sheet changes)"], "method": "Plane-wave PAW DFT in our DFT code, with a smooth cutoff about 510 eV, Gaussian smearing of 0.01 eV, a dipole correction and a search for lower electronic states at each minimum and top. Structures, and every value that names no other method, are from r²SCAN+rVV10 on Γ alone, at its own lattice constant. The values of HSE06+rVV10, rev-vdW-DF2, RPBE are single points at those structures, and not their own minima or saddles. HSE06's rVV10 has our DFT code's own fitted damping. RPBE has no dispersion. The periodic cell is neutral, with one guest, and the sheet free-standing, with no substrate, metal film or field. Energies are static, with no zero-point or thermal terms, and with collinear spin and no spin–orbit coupling.", "search": "The learned potential PET-MAD-S 1.6 proposed the structures: it dropped the atom on up to ten spots of each face (or of one, where they're alike) and put it at 16 random places in the sheet, all within 2.5 Å of the defect's middle, and relaxed 14 ways through, of which 2 had their minima relaxed in DFT. The minima and tops given here were then relaxed in r²SCAN+rVV10, with every atom free and the cell fixed, the tops by a climbing elastic band. The atom was also dropped into the widest channel in r²SCAN+rVV10 itself. The path is the lowest over all those hops, which may be joined through copies by symmetry. Hops that looked far lower than the highest weren't climbed. No path was tried on which the atom stays behind in place of one of the sheet's, so a lower route may exist.", "lab_check": "The barriers are unchecked, as we found no measured one for a metal's passage through a known opening. Against related measurements, mostly on supported sheets or bulk crystals, r²SCAN+rVV10 missed two of our marks. Taking a top under the free atom's energy plus 0.3 eV as passable, it gave 4 of 5 reported outcomes (3 of them inferred with DFT's help), but not the only one that was blocked, Au at bilayer silica. For K on graphene it gave a binding 46% (0.46 eV) stronger, and a height just over 7% lower, than those on graphite, against marks of 25% and 7%. It met our marks on 6 bond lengths in graphene's holes (1.2% off on average; 4 are EXAFS fits of N-doped carbon powders) and on adatoms' sites and magnetism (5 of 6 right, but not Co's site).", "known_errors": "The search can miss a lower path or minimum. A second one, with other random starts and twice the effort, moved 5 of 58 random cases' barriers by over 0.1 eV: one down by 0.4 eV (53%), and four up by 8 to 14%. Another learned potential led DFT to a barrier over 0.1 eV lower in 2 of 27 (by 4 to 5%), and to such a deeper minimum in 1 of 28 (by 7% of its binding). Cells about twice as large moved 10 barriers by 0.05 eV on average (1.5% of their mean, but 45% of the smallest), and their binding energies by up to 7%, though the cases that depend most on the k-mesh weren't among them. In 4 cases VASP, on the same structures, differed by up to 0.02 eV in the barrier (at most 8%) and up to 0.13 eV in the binding energy (29% of that one).", "definitions": "A minimum counts if the guest has pulled none of the sheet's atoms from its place and lies within 3.3 Å of the defect's axis, or else only where no other was found. A landing is the lowest such one that an atom dropped from that side relaxed into, which can lie within the sheet, or at which the proposed paths stopped at over 0.5 Å from the middle on that side, if the way from there has the same top. A barrier is the path's top over that landing, so it leaves out the energy to get away again afterwards. The binding energy is the free atom's and the empty sheet's, less that of the deepest minimum that counts, which needn't lie on the path. A height is over the sheet's middle plane, as that lies about the atom. The solid metal is bcc Mo.", "empty_sheet": {"cell": "B36N36", "unstrained_lattice_constant_A": 2.499, "faces_are_alike": false, "widest_straight_channel_radius_to_the_nuclei_A": 1.52, "buckling_A": 1.64, "cell_moment_muB": {"r²SCAN+rVV10": 0.0, "HSE06+rVV10": 0.0, "rev-vdW-DF2": 0.0, "RPBE": 0.0}, "highest_filled_and_lowest_empty_level_from_the_upper_vacuum_eV": {"r²SCAN+rVV10": [-5.66, -1.74], "HSE06+rVV10": [-6.22, -1.52]}, "about": "This is the lowest form that was found from starts near the plain cut. One whose atoms have hopped to other sites could be lower.", "largest_move_as_the_opening_relaxed_A": 0.89}, "free_atom_moment_muB": {"r²SCAN+rVV10": 6.0, "HSE06+rVV10": 6.0, "rev-vdW-DF2": 6.0, "RPBE": 6.0}, "outcome": "In the atom's deepest minimum the rotated bond has turned back, so the defect is gone, which gains the sheet alone 7.2 eV in r²SCAN+rVV10. The lowest path that was found goes by way of that healed sheet, so its top is no barrier for passing through the defect, and neither that nor a binding energy is given.", "landing_from_above": {"height_A": 3.03, "nearest_neighbours_A": {"N": [3.03], "B": [3.33, 3.37, 3.37]}, "guest_hirshfeld_moment_muB": 5.71, "guest_bader_charge_e": 0.06, "sheet_bonds_opened": ["B–B from 1.69 to 2.50 Å", "N–N from 1.45 to 2.50 Å"], "sheet_bonds_made": ["B–N from 2.47 to 1.44 Å", "B–N from 2.64 to 1.44 Å"], "largest_move_of_a_sheet_atom_A": 1.05, "cell_moment_muB": {"r²SCAN+rVV10": 6.0, "HSE06+rVV10": 6.0, "rev-vdW-DF2": 6.0, "RPBE": 6.0}, "highest_filled_and_lowest_empty_level_from_the_upper_vacuum_eV": {"r²SCAN+rVV10": [-4.4, -1.42], "HSE06+rVV10": [-4.53, -1.79]}}, "landing_from_below": {"height_A": -1.49, "nearest_neighbours_A": {"N": [1.96], "B": [2.02, 2.02, 2.07]}, "guest_hirshfeld_moment_muB": 0.0, "guest_bader_charge_e": 0.52, "sheet_bonds_opened": ["B–N from 1.49 to 2.61 Å"], "largest_move_of_a_sheet_atom_A": 1.9, "cell_moment_muB": {"r²SCAN+rVV10": 0.0, "HSE06+rVV10": 0.0, "rev-vdW-DF2": 0.0, "RPBE": 0.0}, "highest_filled_and_lowest_empty_level_from_the_upper_vacuum_eV": {"r²SCAN+rVV10": [-4.27, -2.8], "HSE06+rVV10": [-4.84, -2.48]}}, "top_of_the_path": {"height_A": 0.8, "nearest_neighbours_A": {"N": [1.98, 2.24], "B": [2.02, 2.1, 2.11, 2.57]}, "guest_hirshfeld_moment_muB": 1.01, "guest_bader_charge_e": 0.88, "sheet_bonds_opened": ["B–N from 1.51 to 3.27 Å"], "largest_move_of_a_sheet_atom_A": 2.01, "cell_moment_muB": {"r²SCAN+rVV10": 2.0, "HSE06+rVV10": 2.0, "rev-vdW-DF2": 2.0, "RPBE": 2.0}, "highest_filled_and_lowest_empty_level_from_the_upper_vacuum_eV": {"r²SCAN+rVV10": [-4.22, -3.09], "HSE06+rVV10": [-4.53, -2.84]}, "energy_of_bending_the_sheet_alone_eV": 7.22}, "path": {"about": "From above to below, in r²SCAN+rVV10. Energies count from the landing from above, and the images' include the smearing's entropy.", "steps": [{"minimum_eV": 0.0, "height_A": 3.03, "nearest_neighbours_A": {"N": [3.03], "B": [3.33, 3.37, 3.37]}}, {"hop": "not climbed, as it looked far lower than the highest"}, {"minimum_eV": 6.27, "height_A": 1.49, "nearest_neighbours_A": {"N": [1.96], "B": [2.02, 2.02, 2.06]}}, {"hop": "not climbed, as it looked far lower than the highest"}, {"minimum_eV": 7.71, "height_A": 1.34, "nearest_neighbours_A": {"N": [2.05], "B": [2.09, 2.09, 2.33, 2.55]}}, {"hop": "climbed", "top_eV": 9.06, "images_height_A": [1.34, 1.26, 0.8, 0.26, 0.09], "images_eV": [7.71, 7.84, 9.06, 8.58, 8.48], "images_cell_moment_muB": [2.0, 2.0, 2.0, 0.0, 0.0]}, {"minimum_eV": 8.48, "height_A": 0.09, "nearest_neighbours_A": {"N": [1.96, 2.19, 2.29, 2.42], "B": [1.97, 2.08, 2.09, 2.46]}}, {"hop": "climbed", "top_eV": 8.95, "images_height_A": [0.09, 0.12, -1.21, -1.39, -1.56], "images_eV": [8.48, 8.95, 8.69, 8.56, 8.04], "images_cell_moment_muB": [0.0, 2.0, 0.0, 0.0, 2.0]}, {"minimum_eV": 8.04, "height_A": -1.56, "nearest_neighbours_A": {"N": [2.03], "B": [2.09, 2.1, 2.23]}}, {"hop": "climbed", "top_eV": 8.19, "images_height_A": [-1.56, -1.58, -1.48, -1.43, -1.58, -1.56, -1.69, -2.17, -2.38], "images_eV": [8.04, 8.12, 7.95, 7.87, 8.12, 8.04, 8.19, 7.17, 7.05], "images_cell_moment_muB": [2.0, 2.0, 2.0, 2.0, 2.0, 2.0, 2.0, 4.0, 4.0], "its_dips_relaxed": [{"minimum_eV": 7.71, "height_A": -1.34, "nearest_neighbours_A": {"N": [2.05], "B": [2.09, 2.1, 2.33, 2.55]}}, {"minimum_eV": 8.04, "height_A": -1.56, "nearest_neighbours_A": {"N": [2.03], "B": [2.09, 2.1, 2.23]}}]}, {"minimum_eV": 7.05, "height_A": -2.38, "nearest_neighbours_A": {"B": [2.12, 2.2]}}, {"hop": "climbed", "top_eV": 8.07, "images_height_A": [-2.38, -2.22, -1.77, -1.45, -1.47, -1.49], "images_eV": [7.05, 7.2, 8.07, 6.67, 6.33, 6.27], "images_cell_moment_muB": [4.0, 4.0, 2.0, 0.0, 0.0, 0.0]}, {"minimum_eV": 6.27, "height_A": -1.49, "nearest_neighbours_A": {"N": [1.96], "B": [2.02, 2.02, 2.07]}}], "crosses_this_far_from_the_axis_A": 1.6, "higher_paths_tops_eV": [9.22]}, "structures": {"about": "Cartesian positions in Å, from r²SCAN+rVV10, of the guest and of 24 of the sheet's atoms about its way.", "cell": [[14.996, 0.0, 0.0], [-7.498, 12.987, 0.0], [0.0, 0.0, 14.0]], "empty": ["B -0.38 -0.44 -0.41", "N 0.29 0.62 0.12", "B -1.72 2.45 0.18", "N -0.36 1.90 0.38", "B 1.82 -3.98 -0.34", "B 0.43 -1.92 -0.59", "N 1.75 -2.51 -0.36", "B 1.76 0.66 0.34", "N 2.94 -0.26 0.14", "B 0.75 2.72 0.72", "N 1.98 1.99 0.79", "N 0.67 4.13 0.76", "B 2.96 -1.73 -0.09", "N 4.25 -2.46 -0.05", "B 4.28 0.40 0.23", "B 3.22 2.64 0.67", "N 4.40 1.84 0.42", "B -3.01 0.27 -0.32", "N -1.82 -0.55 -0.58", "N -2.97 1.72 -0.06", "B -0.67 -4.13 -0.63", "N 0.61 -4.77 -0.45", "B -1.95 -1.98 -0.74", "N -0.71 -2.74 -0.86"], "landing_from_above": ["Mo -0.62 -2.59 3.01", "B -0.62 0.36 -0.01", "N 0.63 -0.36 -0.01", "B -1.87 2.53 0.00", "N -0.62 1.80 0.00", "B 1.88 -3.97 -0.01", "B 0.63 -1.80 -0.02", "N 1.88 -2.53 -0.01", "B 1.88 0.36 0.00", "N 3.12 -0.36 0.00", "B 0.62 2.53 0.00", "N 1.87 1.80 0.00", "N 0.62 3.97 0.01", "B 3.13 -1.80 0.00", "N 4.37 -2.53 0.00", "B 4.37 0.36 0.00", "B 3.12 2.53 0.01", "N 4.37 1.80 0.01", "B -3.13 0.36 0.00", "N -1.88 -0.36 -0.01", "N -3.12 1.80 0.00", "B -0.62 -3.97 -0.02", "N 0.63 -4.69 -0.02", "B -1.88 -1.80 -0.02", "N -0.62 -2.53 -0.02"], "landing_from_below": ["Mo 0.85 -0.63 -2.02", "B -0.86 -0.30 -1.00", "N -0.39 0.83 -1.64", "B -1.82 2.55 -0.56", "N -0.53 2.09 -1.06", "B 1.87 -3.97 -0.15", "B 0.46 -1.94 -0.52", "N 1.85 -2.53 -0.38", "B 2.01 0.45 -0.69", "N 3.17 -0.34 -0.27", "B 0.71 2.65 -0.55", "N 1.93 1.87 -0.41", "N 0.66 4.01 -0.12", "B 3.11 -1.79 -0.25", "N 4.37 -2.52 -0.07", "B 4.40 0.37 -0.04", "B 3.15 2.54 -0.05", "N 4.40 1.81 0.03", "B -3.10 0.31 -0.11", "N -1.93 -0.52 -0.12", "N -3.05 1.76 -0.36", "B -0.62 -4.02 0.26", "N 0.64 -4.71 0.06", "B -1.91 -1.91 0.23", "N -0.65 -2.59 0.16"], "top_of_the_path": ["Mo 1.53 -0.49 1.37", "B -0.52 -0.28 0.97", "N -0.13 1.00 1.63", "B -1.81 2.53 0.33", "N -0.49 2.07 0.69", "B 1.89 -4.04 -0.22", "B 0.56 -1.94 0.20", "N 1.87 -2.60 -0.06", "B 1.26 1.36 2.16", "N 3.11 -0.46 0.17", "B 0.69 2.82 0.49", "N 1.85 2.30 1.20", "N 0.67 4.04 -0.21", "B 3.14 -1.88 -0.08", "N 4.39 -2.58 -0.22", "B 4.32 0.34 0.25", "B 3.12 2.64 0.58", "N 4.33 1.80 0.44", "B -3.05 0.28 0.35", "N -1.83 -0.54 0.44", "N -3.04 1.75 0.36", "B -0.61 -4.05 -0.32", "N 0.64 -4.76 -0.30", "B -1.88 -1.92 -0.01", "N -0.64 -2.62 -0.16"]}, "run_times": ["relaxation with r²SCAN+rVV10 in our DFT code (2 atoms): 4 s on 8 vCPUs (AMD EPYC).", "starting structures, relaxed by the learned potential PET-MAD-S 1.6 (72 atoms): 128 s on 4 vCPUs (AMD EPYC).", "r²SCAN+rVV10 relaxations in our DFT code, with searches for lower electronic states, 21 runs (72 to 73 atoms): 30 to 523 s each on 16 vCPUs (AMD EPYC).", "a search for resting places and paths, by the learned potential PET-MAD-S 1.6 (73 atoms): 2,136 s on 8 vCPUs (AMD EPYC).", "r²SCAN+rVV10 climbing elastic band in our DFT code, with a search for lower electronic states at its top, 7 runs (73 atoms): 436 to 1,684 s each on 16 vCPUs (AMD EPYC).", "single points in our DFT code, with searches for lower electronic states, by r²SCAN+rVV10, rev-vdW-DF2, RPBE, 5 runs (1 to 73 atoms): 44 to 165 s each on 16 vCPUs (AMD EPYC).", "HSE06+rVV10 single point in our DFT code, started from r²SCAN+rVV10's, with searches for lower electronic states, 5 runs (1 to 73 atoms): 12 to 32 s each on one H200.", "single points in our DFT code, with searches for lower electronic states, by r²SCAN+rVV10 (72 atoms): 95 s on 16 vCPUs (Intel Xeon).", "r²SCAN+rVV10 relaxation of the solid metal in our DFT code (1 atoms): 9 s on 8 vCPUs (AMD EPYC)."]}